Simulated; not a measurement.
{"formula": "Ti6In2H", "space_group": "Fm-3m", "property": "plasma frequency and Fermi velocity", "method": {"name": "r²SCAN", "program": "The DFT code and BoltzTraP2 26.3.1", "known_error": "In our tests on 28 metals, its plasma frequencies missed the measured ones by 13% in the median and were mostly too high, most of all in the magnets Fe and FeSn, at 1.7 and 2.6 times the measured."}, "notes": ["BoltzTraP2 interpolated the bands from 126 irreducible k-points. The sums over the Fermi surface are at 300 K, without spin–orbit coupling, averaged over magnetic domains. The plasma frequency is Drude's, unscreened. All electrons are taken to have one mean free path λ, which isn't calculated. Correlations that make electrons heavier are left out.", "These are the figures of the magnetic order that is given, and can change much with that order."], "caution": "The crystal's structure or ground state is in some doubt; see the notes after the results.", "structure": {"cell": {"a": 8.343}, "sites": [["Ti", "24e", 0.2491, 0, 0], ["In", "8c", 0.25, 0.25, 0.25], ["H", "4a", 0, 0, 0]], "relaxed_in": "r²SCAN", "starting_structure": "a calculated one from the Alexandria database"}, "values": {"plasma_frequency_eV": 2.28, "rms_fermi_velocity_1e5_m_per_s": 2.14, "resistivity_times_mean_free_path_1e-16_ohm_m2": 21.8}, "ground_state": {"method": "r²SCAN", "program": "dft", "energy_above_hull_meV_per_atom": 6, "magnetic_order": "antiferromagnetic"}, "notes_on_the_results": {"notes": ["On their own k-mesh, these sums have 0.70 states per eV and atom at the Fermi level.", "The remaining notes are on the crystal's structure and ground state.", "Only some starts reach its moments, and DFT often gives such a metal moments that the real one lacks, so this one's may not be real.", "In its magnetic order, a distortion strains the crystal by up to 0.6% and shifts atoms by up to 0.03 Å, which is averaged out in the structure that is given."]}, "run_times": {"this_property": ["r²SCAN single point with band energies, 3 runs (9 atoms, 9×9×9 k-mesh, spin-polarised): from 34 s (bands at 126 k-points) to 57 s (bands at 320 k-points) on 16 vCPUs (Intel Xeon), summing to 2.1 min.", "BoltzTraP2, band interpolation and Boltzmann transport, 2 runs (9 atoms, 14 bands): 4 s (59 irreducible k-points) and 5 s (126 irreducible k-points) on 4 vCPUs (AMD EPYC).", "Together these used 35 vCPU-minutes."]}}